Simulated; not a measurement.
{"material": "amorphous B₆₈Y₃₂ oxide", "nominal_atomic_percent": {"B": 27.2, "O": 60.0, "Y": 12.8}, "how_its_cells_were_made": "The learned potential PET-MAD-S 1.6 cooled 6 melts of about 100 atoms (starting temperature 3100 to 3800 K) at 84 to 100 K/ps, with its pressure corrected to DFT's, to 45% of their starting temperature, and then to 300 K in a few ps. VASP, in r²SCAN+rVV10 without spin, then relaxed each glass's atoms and volume at 0 K. Springs kept the hot anions from pairing. So fast a quench leaves more disorder than a real glass has, and the composition may really crystallise or unmix.", "cell": "Number 2 of 6. One cell's values scatter about the glass's.", "atoms_in_the_cell": {"B": 27, "O": 60, "Y": 13}, "structure": {"method": "A learned potential's quench, last relaxed in r²SCAN+rVV10 by our DFT code.", "cubic_cell_side_angstrom": 10.568, "positions_angstrom": {"B": [[8.69, 10.11, 7.98], [6.53, 0.83, 8.81], [3.26, 4.51, 6.95], [5.74, 7.24, 9.52], [0.18, 0.33, 6.8], [1.94, 3.09, 2.85], [10.28, 6.32, 5.98], [4.41, 9.07, 0.06], [2.9, 5.01, 1.15], [6.39, 4.44, 2.16], [4.09, 8.57, 8.17], [4.76, 5.46, 0.47], [7.24, 3.15, 7.05], [6.13, 9.36, 4.08], [4.56, 0.39, 7.41], [9.18, 8.02, 1.98], [10.48, 8.2, 10.51], [0.78, 5.89, 1.51], [0.6, 7.77, 3.22], [1.51, 1.82, 0.54], [1.03, 3.88, 8.04], [3.52, 1.05, 3.65], [10.56, 4.2, 4.57], [5.77, 4.84, 7.41], [4.57, 10.0, 2.3], [5.3, 7.37, 4.76], [7.58, 0.39, 2.78]], "O": [[8.43, 1.4, 3.13], [4.41, 0.74, 2.68], [5.57, 8.36, 0.06], [5.93, 0.58, 7.57], [3.93, 5.99, 1.58], [10.06, 6.94, 10.19], [0.01, 4.49, 8.66], [7.31, 10.46, 1.6], [3.91, 9.65, 1.17], [3.75, 9.33, 9.46], [2.91, 2.3, 3.6], [2.49, 4.33, 2.41], [3.16, 4.09, 5.69], [5.84, 1.36, 9.82], [1.08, 2.56, 7.75], [7.15, 6.94, 9.45], [8.74, 8.86, 8.63], [1.71, 5.53, 0.49], [7.02, 10.4, 4.02], [9.84, 8.88, 1.0], [1.21, 6.97, 2.26], [5.92, 6.44, 4.02], [6.8, 3.13, 5.76], [8.37, 2.5, 7.32], [3.67, 1.42, 7.61], [3.99, 7.24, 5.04], [8.77, 3.38, 0.19], [8.03, 7.48, 1.58], [0.88, 3.33, 3.92], [2.97, 7.74, 7.86], [6.1, 8.5, 5.16], [9.29, 3.74, 4.55], [3.21, 0.29, 4.73], [0.52, 7.1, 6.76], [5.55, 4.02, 3.12], [9.77, 7.87, 3.18], [5.25, 9.1, 3.08], [1.24, 2.38, 1.78], [0.44, 1.26, 10.46], [0.97, 8.71, 9.85], [8.19, 9.99, 6.66], [4.11, 9.68, 7.13], [1.3, 8.42, 4.11], [6.54, 3.84, 8.05], [1.47, 10.43, 6.9], [2.17, 4.69, 7.81], [2.71, 1.72, 10.46], [6.31, 5.78, 6.64], [7.86, 0.44, 8.98], [3.78, 4.29, 0.23], [4.84, 6.21, 9.85], [0.41, 5.35, 5.18], [4.43, 4.6, 7.66], [10.24, 5.19, 1.76], [7.74, 4.53, 2.45], [5.4, 7.97, 8.26], [6.08, 4.94, 0.89], [10.44, 1.03, 5.68], [10.03, 0.25, 7.99], [8.91, 6.39, 5.93]], "Y": [[7.49, 7.78, 7.18], [9.52, 3.09, 2.19], [8.33, 5.56, 0.35], [8.26, 1.28, 5.4], [9.59, 2.38, 9.12], [2.07, 1.92, 5.74], [1.29, 6.62, 8.82], [2.43, 8.63, 5.85], [7.67, 9.07, 10.57], [7.46, 5.01, 4.7], [3.94, 5.3, 3.78], [1.81, 0.02, 9.12], [4.35, 2.79, 9.39]]}}, "density": {"method": "The volume that VASP's r²SCAN+rVV10 gave after the learned potential's quench.", "known_error": "It was 4% from the measured density (root mean square) in 45 oxide glasses and dense films.", "g_per_cm3": 3.39}, "thermal_conductivity": {"method": "Calculated by the harmonic theory of Allen and Feldman, in r²SCAN+rVV10 without spin, by our plane-wave PAW DFT code. That relaxed the cell's atoms again at its volume, to 0.003 eV/Å, and found its force constants by perturbation theory, at 500 eV and Γ. They were interpolated to 4×4×4 wavevectors, with the long-ranged forces of the Born charges. A mode's diffusivity sums its couplings to the others by the heat flux, and we gave that sum's delta function a Gaussian's standard deviation of 1.6 meV, which is four spacings of the lower half of the modes. The modes have Bose–Einstein statistics, and the structure is frozen at every temperature. Anharmonicity, the long free paths of sound waves, any electrons' heat and a film's interfaces are left out.", "known_error": "It usually reads low, and it failed its check on films. For about 55 bulk oxide glasses at room temperature, it gave a median 0.8 of the measured value, and 0.65 to 1.1 for eight in ten. About a quarter of those were measured as diffusivities, which we multiplied by our own heat capacities. For 19 oxide and nitride films the median was 0.8 too, but that range was 0.5 to 1.6, and it predicted the changes between one laboratory's films no better than assuming none. In–Zn and In–Ga–Zn oxides read 0.45 to 0.75, and no oxide of Hf or Zr could be checked. Other temperatures are nearly unchecked, and the cold values can be much lower still, as Si₃N₄'s was at 100 K.", "at_300_k_w_per_m_k": 0.59, "along_x_y_and_z_at_300_k_w_per_m_k": [0.632, 0.544, 0.595], "by_temperature_w_per_m_k": {"100 K": 0.345, "150 K": 0.446, "200 K": 0.511, "250 K": 0.556, "300 K": 0.59, "400 K": 0.64, "500 K": 0.674, "600 K": 0.698}}, "dielectric_response": {"method": "Perturbation theory in r²SCAN+rVV10 by our DFT code, on a shifted 2×2×2 mesh, with the ions' part from the harmonic modes at Γ. One soft mode can dominate that part in a cell.", "known_error": "These weren't themselves checked against measurements. In 356 oxide cells both constants were a median 2% above those of a method in VASP, whose static constant erred by about 25% against measured oxides. That one was 1.6 to 1.8 times too high for five of nine films with much La or Zr, and only 0.4 to 0.6 of the four highest measured constants, those of Nb₂O₅, SrTa₂O₆, LaLuO₃ and a bismuth borate.", "electronic_dielectric_constant": 2.86, "static_dielectric_constant": 8.65, "mean_born_charges_e": {"B": 2.27, "O": -1.81, "Y": 3.67}}, "run_times": ["r²SCAN+rVV10 relaxation, perturbation theory with a field and Allen–Feldman sums in our DFT code (100 atoms): 429 s on 16 vCPUs (AMD EPYC)."]}